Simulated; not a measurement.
{"formula": "GeAs2O4", "space_group": "P2_1/c", "property": "point defect", "of": {"defect": "Cl on O's site", "site": ["O", "4e", 0.4613, 0.1056, 0.7471]}, "method": {"name": "HSE06 supercell at one k-point, with the atoms held where r²SCAN left them after a search in PBEsol, and corrected for its size", "program": "VASP 6.6.1, with our DFT code for the band gap and the permittivities, and pydefect 0.10.1 for the correction"}, "notes": ["A charge more negative than −1 would be unusual for this defect, and isn't counted. Its last electrons may be trapped on the host's atoms beside it.", "Only the nearest neighbours are listed, so longer bonds may be left out.", "The remaining notes are on the crystal's structure and ground state.", "The gap in r²SCAN is typically 20 to 30% too narrow, by our tests."], "caution": "Some of these results are doubtful; see the notes after them.", "structure": {"cell": {"a": 6.948, "b": 11.802, "c": 5.835, "beta": 110.27}, "sites": [["Ge", "4e", 0.0034, 0.1766, 0.4376], ["As", "4e", 0.2713, 0.5867, 0.7144], ["As", "4e", 0.3775, 0.1403, -0.0005], ["O", "4e", 0.1661, 0.703, 0.5212], ["O", "4e", 0.1737, 0.2269, 0.8097], ["O", "4e", 0.2173, 0.0172, 0.972], ["O", "4e", 0.4613, 0.1056, 0.7471]], "relaxed_in": "r²SCAN", "starting_structure": "a guess, made by putting other elements into another crystal's structure, and relaxing or resizing it with learned potentials"}, "values": {"host_band_gap_eV": 3.98, "stable_charges": [1, -1], "further_charges_may_be_stable": true, "transition_levels": [{"charges": "+1/-1", "above_valence_band_eV": 2.15, "below_conduction_band_eV": 1.83}]}, "ground_state": {"method": "r²SCAN", "program": "our DFT code", "energy_above_hull_meV_per_atom": 147, "magnetic_order": "none"}, "notes_on_the_results": {"notes": ["Charges from +1 to −3 were calculated, in a supercell of 84 atoms whose images lie 10.5 Å apart. There, at one mean-value k-point, away from Γ, VASP relaxed 22 defect structures with PBEsol, and then, with r²SCAN, the best at each charge that the defect held. A relaxation stops, often at its first step in the second functional, once it is predicted to gain under 4 meV more in the first or 8 meV in the second, and that gain is counted. One that runs out of steps may have up to 50 meV left. The size correction (after Kumagai and Oba) uses a static permittivity of 7.8 to 16.6 by axis. Of three sites it is on the one that is lowest at a charge of +1, by 0.36 and 0.66 eV in PBEsol. Its other charges were started only there, and on another site its levels may differ. Of the four sites that O has, only three were calculated.", "VASP then ran HSE06 on five of the defect's structures and on the perfect cell, with the atoms held. Those are the states that were stable in r²SCAN or might become so, and the hybrid hasn't tested any other charge. The valence-band top is the perfect cell's highest level, moved by r²SCAN's step from its k-point to the true top, and the gap of 4.0 eV is HSE06's by our DFT code.", "The study in r²SCAN has these doubts. At a charge of −3, but for the move of the conduction-band bottom to HSE06's, electrons are bound hardly more deeply than in the perfect crystal, if at all, and may lie on the host. So that charge isn't counted. Whether a charge more negative than −1 is stable isn't known, since that turns on an energy that this method can't give. The hybrid ran only on its structures, so a level beside a charge of −3 isn't settled here either.", "As the Fermi level rises through the gap, the defect's charge seems to go from +1 to −1, then −3. (+1/−1) lies 2.15 eV above the valence-band top and 1.83 eV below the conduction-band bottom. It takes more than one electron at once, but there the charge 0 lies 0.10 eV higher, so near that a negative U isn't shown. (−1/−3) isn't settled, and came out 3.04 eV above the valence-band top and 0.94 eV below the conduction-band bottom. It takes more than one electron at once (negative U), and there the charge −2 lies 0.52 eV higher.", "Counting from the valence-band top, the study from r²SCAN's energies, in the same gap, has (+1/−1) at 2.08 eV; (−1/−3) at 2.91 eV. Not all of that study's levels are settled.", "At a charge of +1, it has 2 As at 2.35 to 2.86 Å, where O had 2 As at 1.81 Å, and lies 0.6 Å off the site, and one As atom has moved 1.0 Å away from the defect's site. At a charge of −1, it has 2 As at 2.57 to 2.64 Å, 1 Ge at 2.71 Å and 3 O at 2.93 to 3.13 Å, where O had 2 As at 1.81 Å and 1 O at 2.69 Å (of which 1 As is now 3.27 Å away), and lies 1.5 Å off the site, and one As atom has moved 0.7 Å off its site. At a charge of −3, it has 2 As at 2.39 to 2.66 Å and 1 Ge at 2.68 Å, where O had 2 As at 1.81 Å (of which 1 As is now 3.19 Å away), and lies 1.6 Å off the site, and one As atom has moved 1.0 Å towards the defect's site.", "At a charge of −3 at least one starting structure didn't settle, or rearranged the whole cell, and is left out.", "HSE06 often makes so wide a gap too narrow, by a few tenths of an eV or, in the widest, by over 2 eV, so levels may lie further from one edge or both than is given, and one just inside the true gap may be missed."], "on_the_method": {"known_error": "Twenty donors' levels were 0.13 eV from measured ones on average, but the eight deeper than 0.1 eV were 0.3 off and the worst 1.2."}}, "run_times": {"this_property": ["Our DFT code, r²SCAN single point (28 atoms, 24 k-points): 35 s on 4 vCPUs (Intel Xeon).", "Our DFT code, HSE06 single point with band energies (28 atoms, 12 k-points, bands at 4 k-points): 1.8 min on 16 vCPUs (AMD EPYC).", "Our DFT code, r²SCAN single point with band energies (28 atoms, 48 k-points, bands at 4 k-points): 14 s on 16 vCPUs (Intel Xeon).", "Our DFT code, r²SCAN DFPT Γ-point phonons, permittivity and Born charges with their ground state (28 atoms, 24 k-points, further k-points of its own for the field's response): 50 s on 16 vCPUs (AMD EPYC).", "pydefect, finite-size charge corrections, 28 runs: 2 to 4 s each on 4 vCPUs, summing to 80 s.", "Its runs, timed or not, include those on the perfect crystal, and the semilocal search for the defect's structures."]}}